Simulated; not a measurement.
{"formula": "TaRh2Pt6", "space_group": "P4_2/mnm", "property": "optical response and colour of a metal", "method": {"name": "r²SCAN", "program": "dft", "known_error": "In our tests on 21 metals, its reflectance near 633 nm missed the measured one by 4 percentage points in the median, but by 19 to 28 in copper, TiN and AuAl₂, and in an earlier test by 38 in VN."}, "notes": ["The spectrum is that of independent particles, without local fields or spin–orbit coupling. The free electrons' damping isn't calculated, but taken as 0.1 eV. The transitions between bands are smeared by 0.1 eV, and their lifetimes, which would smooth peaks and dips, are left out.", "A reflectance is a flat surface's at normal incidence, and the colour is that of its mirror reflection in daylight. They and ε are means over polarisations. The film is free-standing and has that mean ε, and the sunlight is AM1.5G. The sphere is far smaller than the wavelength, and a value for a range is a mean over photon energy. The dip is the lowest clear local minimum from 390 to 750 nm, and its place is only rough.", "The lowest plasmon is taken as the first energy at which ε₁ rises through zero with an ε₂ under 2, or under 5 if that zero is sharp."], "values": {"unscreened_plasma_energy_of_free_electrons_eV": 4.96, "least_unscreened_plasma_energy_over_polarisations_eV": 4.82, "polarisation_of_plasmon_and_onset": "none, as they are those of the mean ε", "lowest_plasmon_eV": null, "interband_onset_eV": null, "reflectance_percent": {"450 nm": 63, "550 nm": 60, "633 nm": 65, "650 nm": 66}, "permittivity_at_633_nm": {"ε1": -8.8, "ε2": 28}, "dip_in_reflectance": {"wavelength_nm": 530, "reflectance_percent": 59}, "interband_ε2": {"0.5 eV": 112, "0.75 eV": 73, "1 eV": 56, "1.25 eV": 41, "1.5 eV": 36, "2 eV": 26, "3 eV": 24, "5 eV": 6.6}, "plasmonic_quality_−ε1/ε2_at_633_nm": 0.32, "colour_CIELAB": {"L*": 82, "a*": 3, "b*": -1, "C*": 4}, "sunlight_absorbed_by_an_opaque_piece_percent": 30, "daylight_through_a_10_nm_film_percent": 16, "width_of_hyperbolic_range_eV": 0.0, "absorption_of_a_small_sphere_in_water_um2_per_um3": {"400 to 700 nm": 9.7, "700 to 1350 nm": 3.2}, "mean_interband_ε2_from_800_to_2500_nm": 59}, "structure": {"cell": {"a": 8.334, "c": 3.904}, "sites": [["Ta", "2a", 0, 0, 0], ["Rh", "4f", 0.339, 0.339, 0], ["Pt", "4g", 0.3378, 0.6622, 0], ["Pt", "8i", 0.0001, 0.6713, 0]], "relaxed_in": "r²SCAN", "starting_structure": "a calculated one from the Alexandria database"}, "ground_state": {"method": "r²SCAN", "program": "dft", "energy_above_hull_meV_per_atom": 0, "magnetic_order": "none"}, "notes_on_the_results": {"notes": ["The free electrons' plasma energy is 4.96 eV (5.0 across c and 4.8 along c). The mean ε₁ first rises through zero at 8.55 eV, but with an ε₂ of 3.8 that is too damped to count as a plasmon. With such a loss a zero counts only if its width is under a fifth of its energy, and this one's width is more than that energy. The mean ε has no plasmon up to 24 eV.", "The mean ε₂ of the transitions between bands is already over 1 at 0.3 eV, the lowest energy that is looked at, so no onset is given.", "At 633 nm, depending on the polarisation, it reflects 64% across c and 67% along c, a contrast of 3 points.", "The absorption of a small sphere of it in water has no strong, clear peak between 0.5 and 5 eV, but rises to 77 μm² per μm³ by 5 eV. The sphere's plasmon needs ε₁ near −3.5 and a small ε₂."]}, "run_times": {"this_property": ["r²SCAN single point with independent-particle optics (18 atoms, 216 k-points, 333 bands, k·p interpolation between the k-points): 7.9 min on 4 vCPUs (Intel Xeon)."]}}